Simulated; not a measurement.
{"property": "binding energies and charge levels of a defect pair", "host": "zinc-blende GaAs", "formula": "GaAs", "space_group": "F-43m", "defect": "O on a site of As next to Zn on a site of Ga", "symbol": "O_As–Zn_Ga", "method": "The defects' values and the gaps are calculated by DFT, and not measured. The main ones are the hybrid HSE06's, with r²SCAN's beside them where those were obtained. The program is the DFT code, a plane-wave PAW code, at 420 eV, with one mean-value k-point in each supercell. In every functional the cell is held at r²SCAN's lattice, and the host's sites and the distances between them are r²SCAN's. At each charge r²SCAN relaxed many starts in the small cell (sites, bonds made or broken, spins and random moves), and the best of those in the main cell. HSE06 then relaxed the best few at the charges that might be stable, with further starts where a carrier might settle on one atom. In the main cell the lowest states' energies add r²SCAN's change from that k-point to a 2×2×2 mesh. Charged cells have Kumagai and Oba's correction (Phys. Rev. B 89, 195205), by our own code, with the static permittivity. Band edges are the perfect crystal's in the same functional, a hybrid's from a coarse mesh plus r²SCAN's change to a fine one, and they aren't shifted to the measured gap. As a check of the size, r²SCAN's lowest structures were relaxed again in the large cell. There is no spin–orbit coupling, dispersion term or vibrational energy. Each run's spin is collinear and fixed. Open shells with no net spin were tried only on dangling bonds in a covalent crystal, or where some moments had turned over by themselves. Holes on separate anions were mostly tried only with parallel spins, so their net spin is undecided.", "known_error": "Against 60 measured levels of pairs, most of them in Si and none a deep one in an oxide, this method's HSE06 missed by 0.09 eV on average and by at most 0.42, so close levels or spins may be in the wrong order, and 14 of the 60 came out metastable or at or beyond a band's edge. Against 18 measured binding energies HSE06 missed by 0.21 eV on average and by at most 0.74, nearly always binding too strongly. Other functionals' values weren't checked against measurements. Levels in wide-gap oxides and nitrides are probably less sure, since they move with the share of exact exchange. The large cell moved about 95% of r²SCAN's levels and bindings by 0.09 eV or less, though it tends to move a layered host's further. Searching 61 defects again, with three times the random moves, found a lower state in HSE06 for 5 of them, by 0.2 to 0.5 eV, and at 7 of 183 stable charges.", "definitions": "The two parts are nearest neighbours of their kinds of site, and an interstitial lies beside its partner or on an atom beside it. A binding energy is the separate parts' energy less the pair's, so it's positive where they attract. At a fixed charge the parts share it in the cheapest way that their counted states allow, which may leave a hole (h⁺) or an electron (e⁻) to the crystal. At a given Fermi level each has its own stable charge, and electrons come and go at that level. A neutral defect is the lowest of its neutral state and its charged ones with their carriers given to the crystal, at the band's edge or self-trapped. Each charge has the lowest sites, shape and spin that were found for it, so a level may join states on unlike sites. Levels are thermodynamic. Stable charges, structures and unlabelled values are HSE06's. A level at or just beyond an edge is of a localised state, and may lie inside the real gap, above all where HSE06's is too narrow. Another functional's values are for the same charges, from its own valence band, and may lie outside its own gap. They're left out where no such state was obtained in it, or its lowest isn't counted. A state isn't counted if a carrier has over 30% of its weight spread on the far half of the atoms, so shallow, hydrogen-like levels are missing, and such a donor or acceptor shows as charged across the gap. Nor is one in which the host breaks down at an extreme charge, by joining its anions with more holes than the parts bring or by further atoms leaving their sites, though most that have a milder charge's shape do count, as do most pairs with v_O at +2. Such states weren't searched in full. A state's energy is its cell's less the perfect cell's, with its electrons exchanged at the valence band's top and no reservoir for its atoms. Its nearest atoms are in Å from its middle. An atom's moment is the spin in its share of the cell, which can be a neighbour's dangling bond's. A small v is a vacancy.", "notes_with_values_in_HSE06_unless_they_name_another_method": ["Some of these results are doubtful; see the notes after them."], "band_gap_eV": {"HSE06": 1.35, "r2SCAN": 0.96}, "binding_energies": {"at_fixed_charge": [{"reaction": "O_As(+1) + Zn_Ga(-1) → O_As–Zn_Ga(0)", "binding_eV": {"HSE06": 0.78, "r2SCAN": 0.74, "r2SCAN_in_the_large_cell": 0.74}}], "by_fermi_level_in_HSE06": [{"fermi_level": "the valence band's top", "reaction": "O_As(+1) + Zn_Ga(-1) → O_As–Zn_Ga(0)", "binding_eV": {"HSE06": 0.78}}, {"fermi_level": "mid-gap", "reaction": "O_As(+1) + Zn_Ga(-1) → O_As–Zn_Ga(0)", "binding_eV": {"HSE06": 0.78}}, {"fermi_level": "the conduction band's bottom", "reaction": "O_As(-1) + Zn_Ga(-1) → O_As–Zn_Ga(0) + 2 e⁻", "binding_eV": {"HSE06": 0.03}}], "between_neutral_defects_in_HSE06": {"binding_eV": {"HSE06": 1.82}, "with_their_carriers_in_the_crystal": ["Zn_Ga(-1)"]}, "further_apart_in_r2SCAN": {"charge": 0, "about": "Some pairings beyond nearest neighbours, on the nearest pair's kinds of site, each relaxed once at its spin, with no search. A negative energy means that it's bound more strongly.", "pairings": [{"sites_apart_Å": 4.7, "energy_above_the_nearest_pair_eV": {"r2SCAN": 0.49}}]}}, "stable_charges_in_HSE06": [0], "charge_transition_levels": [], "levels_at_or_just_beyond_an_edge_in_HSE06": [{"transition": "(0/-2)", "above_valence_band_eV": {"HSE06": 1.39, "r2SCAN": 1.13, "r2SCAN_in_the_large_cell": 1.12}, "below_conduction_band_in_HSE06_eV": -0.04}], "parts_alone": {"O_As": {"stable_charges_in_HSE06": [1, -1], "charge_transition_levels": [{"transition": "(+1/-1)", "above_valence_band_eV": {"HSE06": 0.97, "r2SCAN": 0.73, "r2SCAN_in_the_large_cell": 0.72}, "below_conduction_band_in_HSE06_eV": 0.38}], "levels_of_metastable_charges_between": [{"transition": "(+1/0)", "above_valence_band_eV": {"HSE06": 1.04, "r2SCAN": 0.76, "r2SCAN_in_the_large_cell": 0.76}, "below_conduction_band_in_HSE06_eV": 0.31}, {"transition": "(0/-1)", "above_valence_band_eV": {"HSE06": 0.9, "r2SCAN": 0.7, "r2SCAN_in_the_large_cell": 0.69}, "below_conduction_band_in_HSE06_eV": 0.44}]}, "Zn_Ga": {"stable_charges_in_HSE06": [-1], "charge_transition_levels": []}}, "states": [{"method": "HSE06, with r²SCAN's change to the finer mesh in its energy", "charge": 0, "stable_for_fermi_levels_eV": [0.0, 1.35], "net_spin_μB": 0, "structure": "One O lies 0.52 Å from a 4-fold site of As, with 3 Ga at 2.01 Å. One Zn lies 0.40 Å from a 4-fold site of Ga, with 3 As at 2.39 Å. Those two atoms are 3.37 Å apart.", "energy_eV": {"HSE06": 4756.44}, "of_which_Kumagai_Oba_correction_eV": 0, "nearest_atoms": ["O 0.97 -0.97 -0.97", "Zn -0.97 0.97 0.97", "Ga 1.96 0.46 -1.97", "Ga -0.46 -1.97 -1.97", "Ga 1.97 -1.97 0.46", "As -2.18 -0.70 2.18", "As 0.70 2.18 2.18", "As -2.18 2.18 -0.70"], "next_state_found": {"method": "HSE06, with r²SCAN's change to the finer mesh in its energy", "higher_by_eV": {"HSE06": 0.21}, "net_spin_μB": 0, "structure": "One O lies 0.45 Å from a 4-fold site of As, with 2 Ga at 1.93 to 1.94 Å and 1 Zn at 2.14 Å. One Zn lies 0.37 Å from a 4-fold site of Ga, with 1 O at 2.14 Å and 3 As at 2.47 to 2.51 Å. Those two atoms are 2.14 Å apart."}}, {"method": "HSE06, with r²SCAN's change to the finer mesh in its energy", "charge": -1, "stable_for_fermi_levels_eV": null, "net_spin_μB": 1, "structure": "One O lies 0.58 Å from a 4-fold site of As, with 2 Ga at 1.93 Å and 1 Zn at 2.11 Å. One Zn lies 0.39 Å from a 4-fold site of Ga, with 1 O at 2.11 Å and 3 As at 2.48 to 2.51 Å. Those two atoms are 2.11 Å apart. Its largest moments, in μB, are 0.40 on Ga.", "energy_eV": {"HSE06": 4757.946}, "of_which_Kumagai_Oba_correction_eV": 0.137}, {"method": "HSE06, with r²SCAN's change to the finer mesh in its energy", "charge": -2, "stable_for_fermi_levels_eV": null, "net_spin_μB": 0, "structure": "One O lies 0.80 Å from a 4-fold site of As, with 2 Ga at 1.88 to 1.92 Å and 1 Zn at 2.04 Å. One Zn lies 0.34 Å from a 4-fold site of Ga, with 1 O at 2.04 Å and 3 As at 2.44 to 2.55 Å. One Ga lies between the sites, with 1 O at 1.92 Å, 1 Ga at 2.55 Å, 3 As at 2.59 to 3.23 Å and 1 Zn at 3.27 Å. A 4-fold site of Ga is empty, 2.53 Å from the O, 3.80 Å from the Zn and 1.23 Å from the Ga.", "energy_eV": {"HSE06": 4759.214}, "of_which_Kumagai_Oba_correction_eV": 0.446}], "search": {"charges_tried": [-4, -3, -2, -1, 0, 1, 2], "r2SCAN_relaxations_in_the_small_cell": 341, "r2SCAN_relaxations_in_the_main_cell": 31, "HSE06_relaxations": 12}, "host_crystal": {"lattice": "relaxed in r²SCAN", "primitive_cell_Å": ["2.8335 -2.8335 0.0000", "-2.8335 0.0000 -2.8333", "2.8335 2.8335 0.0000"], "atoms_Å": ["Ga 0.0000 0.0000 0.0000", "As 1.4167 -1.4167 -1.4167"], "static_permittivity_in_r2SCAN_xx_yy_zz": [13.6, 13.6, 13.6], "supercells": {"small": {"atoms": 64, "nearest_image_Å": 11.3}, "main": {"atoms": 216, "nearest_image_Å": 17.0, "matrix": [[3, 6, 3], [3, 0, 3], [3, 0, -3]], "k_point": [0.23, -0.23, -0.25]}, "large": {"atoms": 440, "nearest_image_Å": 23.7}}}, "notes_on_the_results": {"notes_with_values_in_HSE06_unless_they_name_another_method": ["O_As–Zn_Ga(-2) has more of the host's atoms off their sites than at 0, so its further carriers may be held by the rearranged host as much as by the defect.", "O_As(-1) has more of the host's atoms off their sites than at +1, so its further carriers may be held by the rearranged host as much as by the defect."]}, "run_times": ["search of many r²SCAN relaxations, four at a time, in the small cell, 11 runs (64 atoms): 637 to 2,059 s each on 16 vCPUs (AMD EPYC).", "r²SCAN relaxation, in the main cell: 72 s on 32 vCPUs (AMD EPYC).", "r²SCAN relaxation, in the main cell, 32 runs: 7 to 17 s each on one H100.", "HSE06 band edges, in the primitive cell (2 atoms): 15 s on 32 vCPUs (AMD EPYC).", "r²SCAN band edges, in the primitive cell, 2 runs (2 atoms): 6 to 25 s each on 32 vCPUs (AMD EPYC).", "HSE06 relaxation, in the main cell, 13 runs: 16 to 65 s each on one H100.", "r²SCAN single point, in the main cell on 2×2×2 k-points: 273 s on 32 vCPUs (AMD EPYC).", "r²SCAN single point, in the main cell on 2×2×2 k-points, 17 runs: 10 to 20 s each on one H100.", "r²SCAN single point, in the main cell, 6 runs: 5 to 8 s each on one H100.", "r²SCAN relaxation, in the large cell, 3 runs: 14 to 19 s each on one H100."]}